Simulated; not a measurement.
{"formula": "Ra2GdBiO6", "space_group": "R-3", "property": "relaxed structure and formation energy", "method": {"name": "r²SCAN", "program": "dft", "known_error": "On oxides and halides in our tests, it missed measured formation enthalpies by 0.07 eV per atom and volumes by 1% on average."}, "notes": ["DFT took every step of the relaxation. No distortion of lower symmetry was looked for, except any that an order of spins or orbitals brings, so the crystal may be unstable against one.", "The values with spin–orbit coupling rest on a further run, with no atom moved and the spins started along c. All the others leave it out. In our tests on four compounds of Pb, formation energies lay 0.12 eV per atom below measured enthalpies on average without the coupling, and 0.03 below with it.", "The hull is built from a list of measured and predicted phases of these elements, in the same method. Most of those were relaxed by a learned potential and then loosely by DFT, which in a few left the potential's cell as it was.", "Without spin–orbit coupling, which lowers free atoms of Tl, Pb, Bi and Po, the cohesive energy is too high.", "Nearly all the compounds of Ra from which the hull is built are copies of like elements' compounds, so a missing competing phase is likelier than usual.", "Radium has no stable isotope, so this crystal is radioactive.", "Its gap is called direct or indirect in the zone of the magnetic cell, which is twice as large as the crystal's primitive cell and folds its bands.", "The gap in r²SCAN is typically 20 to 30% too narrow, by our tests.", "r²SCAN can choose the wrong magnetic order, or give one to a crystal that really has none."], "caution": "Some of these results are doubtful; see the notes after them.", "structure": {"cell": {"a": 6.182, "c": 15.141}, "sites": [["Ra", "6c", 0, 0, 0.25], ["Gd", "3a", 0, 0, 0], ["Bi", "3b", 0, 0, 0.5], ["O", "18f", 0.0119, 0.5026, 0.247]], "relaxed_in": "r²SCAN", "before_relaxation": {"source": "a guess, made by putting other elements into another crystal's structure, with its cell estimated from like compounds, by learned potentials and a fit to DFT's volumes", "space_group": "R-3", "cell": {"a": 6.247, "c": 15.232}, "sites": [["Ra", "6c", 0, 0, 0.2501], ["Gd", "3a", 0, 0, 0], ["Bi", "3b", 0, 0, 0.5], ["O", "18f", 0.0119, 0.457, 0.2475]]}}, "values": {"formation_energy_eV_per_atom": -2.577, "energy_above_hull_meV_per_atom": 0, "cohesive_energy_eV_per_atom": 5.21, "band_gap_eV": 2.45, "gap_is_direct": false, "least_direct_gap_eV": 2.61, "density_g_per_cm3": 9.09, "volume_Å3_per_atom": 16.7, "magnetic_order": "antiferromagnetic", "kind_of_order_is_decided_in_this_method": false, "net_moment_μB_per_formula_unit": 0.0, "formation_energy_with_spin_orbit_eV_per_atom": -2.529, "band_gap_with_spin_orbit_eV": 2.45, "dimensions_of_bonding": 3, "is_polar": false, "nearest_neighbours_Å": {"Bi–O": 2.11, "Gd–O": 2.26, "Ra–O": 3.07}, "neighbours": {"Ra": "12 O (3 at 3.07, 6 at 3.09 and 3 at 3.11 Å) [RaO₁₂ cuboctahedron]", "Gd": "6 O at 2.26 Å [GdO₆ octahedron]", "Bi": "6 O at 2.11 Å [BiO₆ octahedron]", "O": "1 Bi at 2.11 Å, 1 Gd at 2.26 Å and 4 Ra (1 at 3.07, 2 at 3.09 and 1 at 3.11 Å)"}, "shortest_distances_of_other_pairs_Å": {"Ra–Bi": 3.79, "Ra–Gd": 3.79}, "lowest_mixture_of_other_formulas": [{"formula": "Ra8Bi4O17", "space_group": "Cm", "share_of_atoms": 0.483, "formation_energy_eV_per_atom": -2.089, "structure_is_by_analogy": true}, {"formula": "Gd2O3", "space_group": "Ia-3", "share_of_atoms": 0.25, "formation_energy_eV_per_atom": -3.722, "structure_is_from": "the Materials Project"}, {"formula": "RaBiO3", "space_group": "R-3", "share_of_atoms": 0.167, "formation_energy_eV_per_atom": -1.94, "structure_is_by_analogy": true}, {"formula": "RaO2", "space_group": "I4/mmm", "share_of_atoms": 0.1, "formation_energy_eV_per_atom": -1.966, "structure_is_by_analogy": true}], "energy_above_that_mixture_meV_per_atom": -117}, "notes_on_the_results": {"notes": ["The lowest orders that were compared lie within 1 meV per magnetic atom of each other, so in this method the crystal would order only below about 10 K, if at all, unless other pairs of spins couple more strongly.", "The crystal's structure is within 0.1 Å of space group Fm-3m.", "Through its 12 O, Ra shares faces with 6 Ra, 4 Gd and 4 Bi, and corners with 12 Ra. Through its 6 O, Gd shares faces with 8 Ra, and corners with 6 Bi. Through its 6 O, Bi shares faces with 8 Ra, and corners with 6 Gd.", "The formation energy is relative to bcc Ra, ferromagnetic hcp Gd, rhombohedral Bi and O₂ molecules.", "Another structure of this formula, one built by analogy with a form of Ba₂TbBiO₆, in space group C2/m, is level with the crystal, and has nearly the same volume.", "The magnetic order is undecided, since the lowest states are too close to rank with confidence.", "The gap depends on the order: in r²SCAN and on the same k-points, another state, with a net moment of 7.0 μB per formula unit, has a gap that is 0.07 eV narrower."]}, "run_times": {"relaxation_and_ground_state": ["r²SCAN single point, 4 runs (spin-polarised): from 20 s (10 atoms, 50 k-points, light settings) to 41 s (20 atoms, 25 k-points, light settings) on 4 vCPUs (Intel Xeon), summing to 1.9 min.", "r²SCAN single point, 2 runs (20 atoms, 32 k-points, spin-polarised, light settings): 20 to 41 s each on 16 vCPUs (Intel Xeon).", "r²SCAN relaxation, 5 runs (spin-polarised): from 27 s (10 atoms, 4×4×4 k-mesh, 9 steps) to 6.8 min (20 atoms, 36 k-points, 17 steps) on 16 vCPUs, summing to 9.2 min.", "r²SCAN single point with band energies, 4 runs (20 atoms, spin-polarised): from 10 s (24 k-points, bands at 12 k-points) to 2.0 min (108 k-points, bands at 124 k-points) on 16 vCPUs, summing to 3.9 min.", "r²SCAN+SOC single point with band energies (20 atoms, 24 k-points, bands at 12 k-points): 4.4 min on 16 vCPUs (Intel Xeon).", "Together these used 5.1 vCPU-hours."]}}